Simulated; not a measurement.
{"formula": "Ti2Ag", "space_group": "I4/mmm", "property": "dilute substitutional solute", "of": {"solute": "W"}, "method": {"name": "r²SCAN supercell, relaxed in a fixed cell and corrected for its strain", "program": "dft", "known_error": "In pure non-magnetic metals, plain r²SCAN missed 22 measured heats of solution by 0.13 eV on average and up to 0.5, 32 changes of volume by 0.6 Å³ and up to 3.8, with transition metals' the worst, and 18 bindings with a vacancy by 0.07 eV and up to 0.2, and all three heats at saturation were 0.3 to 0.7 eV too high; no compound was checked."}, "notes": ["One atom of W took the place of one of Ag or Ti in a supercell of 48 atoms that repeats every 9.6 Å, and the atoms were relaxed in the fixed cell. Each of two unlike sites was calculated."], "values": {"replaces": "Ag", "heat_of_solution_from_its_element_eV": 0.87, "chemical_potential_of_the_replaced_atom_for_that_heat_from_its_element_eV": -0.13, "heat_of_solution_at_saturation_eV": 0.97, "change_of_volume_Å3_per_solute_atom": -2.5}, "structure": {"cell": {"a": 2.936, "c": 11.887}, "sites": [["Ti", "4e", 0, 0, 0.3284], ["Ag", "2a", 0, 0, 0]], "relaxed_in": "r²SCAN", "starting_structure": "a calculated one from the Materials Project"}, "ground_state": {"method": "r²SCAN", "program": "dft", "energy_above_hull_meV_per_atom": 0, "magnetic_order": "none"}, "notes_on_the_results": {"notes": ["Its heat of solution on Ag is 0.87 eV, counted from bcc W (space group Im-3m). That is for the growth of the host that favours the solute most, with a chemical potential, counted from the element at 0 K, of −0.13 eV for Ag, in equilibrium with elemental Ti. The heat would be 1.27 eV on Ti, in the growth that favours each. So those differences needn't be site preferences. The W prefers the site of Ag to that of Ti by 0.43 eV where the host is grown poorest in Ag, and the site of Ag to that of Ti by 0.36 eV where it is poorest in Ti. At saturation the heat on Ag is 0.97 eV, with chemical potentials, counted from the elements at 0 K, of −0.11 eV for W and −0.13 eV for Ag, in equilibrium with elemental Ti and solid TiW₄ from our own calculations. That heat depends on how stable solid TiW₄ really is, for which only a predicted structure was used. The higher the heat at saturation, the less dissolves.", "With the W on Ag, relaxing moves the nearest atoms: 8 Ti by 0.13 Å inwards on average; 4 Ag by 0.13 Å outwards. The W stays on the site, and as nearest neighbours has 8 Ti at 2.77 to 2.80 Å and 4 Ag at 3.07 Å. By the cell's stress and the host's bulk modulus, each atom of W would shrink the crystal by 2.5 Å³, or 15% of a mean atom's volume. One Ag lies 6.3 Å away, about as far as the supercell reaches, yet its bond to one Ag, which is 6.3 Å from the defect, goes from 2.94 to 2.82 Å. So the distortion may be that of the defect and its copies together, and a lone one's may differ. The W has next to no moment.", "On Ti the W would change the volume by −2.6 Å³, and has 8 Ti at 2.76 to 2.87 Å and 4 Ag at 2.99 Å.", "No site between the atoms was calculated. Each cell was relaxed again after the W had been pushed 0.3 Å off its place, so that no symmetry could hold it. That gained no more than 0.02 eV. A lower form may still have been missed. Zero-point motion and the entropy of vibrations are left out."]}, "run_times": {"this_property": ["Choice of a supercell: 4 s on 16 vCPUs (AMD EPYC).", "r²SCAN single point, 7 runs: from 16 s (3 atoms, 2,880 k-points) to 3.7 min (48 atoms, 180 k-points) on 16 vCPUs (AMD EPYC), summing to 9.5 min.", "r²SCAN relaxation in a fixed cell, 6 runs (48 atoms, 3×3×3 k-mesh): from 28 s (4 steps) to 1.7 min (6 steps) on 16 vCPUs (AMD EPYC), summing to 7.2 min.", "Together these used 4.5 vCPU-hours.", "Its runs, timed or not, include those on the perfect crystal, but not any shared ones behind its elements' energies and its competing phases."]}}